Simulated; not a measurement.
{"formula": "CoGa3", "space_group": "P4_2/mnm", "property": "dilute substitutional solute", "of": {"solute": "Se"}, "method": {"name": "r²SCAN supercell, relaxed in a fixed cell and corrected for its strain", "program": "dft", "known_error": "In pure non-magnetic metals, plain r²SCAN missed 22 measured heats of solution by 0.13 eV on average and up to 0.5, 32 changes of volume by 0.6 Å³ and up to 3.8, with transition metals' the worst, and 18 bindings with a vacancy by 0.07 eV and up to 0.2, and all three heats at saturation were 0.3 to 0.7 eV too high; no compound was checked."}, "notes": ["One atom of Se took the place of one of Co or Ga in a supercell of 64 atoms that repeats every 10.8 Å, and the atoms were relaxed in the fixed cell. Each of three unlike sites was calculated.", "An element's sites are numbered in the order in which the structure lists them."], "structure": {"cell": {"a": 6.179, "c": 6.404}, "sites": [["Co", "4f", 0.1561, 0.1561, 0], ["Ga", "4c", 0, 0.5, 0], ["Ga", "8j", 0.3481, 0.3481, 0.2578]], "relaxed_in": "r²SCAN", "starting_structure": "a measured one from the Crystallography Open Database"}, "values": {"replaces": "Co", "heat_of_solution_from_its_element_eV": 0.93, "chemical_potential_of_the_replaced_atom_for_that_heat_from_its_element_eV": -0.75, "replaces_at_saturation": "Ga", "site_at_saturation": ["Ga", "8j", 0.3481, 0.3481, 0.2578], "heat_of_solution_at_saturation_eV": 2.18, "change_of_volume_Å3_per_solute_atom": 11.4}, "ground_state": {"method": "r²SCAN", "program": "dft", "energy_above_hull_meV_per_atom": 0, "magnetic_order": "none"}, "notes_on_the_results": {"notes": ["Its heat of solution on Co is 0.93 eV, counted from trigonal Se (space group P3_121). That is for the growth of the host that favours the solute most, with a chemical potential, counted from the element at 0 K, of −0.75 eV for Co, in equilibrium with elemental Ga. The heat would be 0.93 eV on Ga2 and 0.99 eV on Ga1, in the growth that favours each. So those differences needn't be site preferences. The Se prefers the site of Co to that of Ga2 by 0.14 eV where the host is grown poorest in Co, and the site of Ga2 to that of Co by 0.41 eV where it is poorest in Ga. At saturation the heat on Ga2 is 2.18 eV, with chemical potentials, counted from the elements at 0 K, of −1.25 eV for Se and −0.14 eV for Ga, in equilibrium with solid CoGa₂ (structure by analogy) and solid GaSe from the Materials Project. That heat depends on how stable solid CoGa₂ really is, for which only a predicted structure was used. The higher the heat at saturation, the less dissolves.", "With the Se on Co, relaxing moves the nearest atoms: 8 Ga by between 0.11 Å inwards and 0.21 Å outwards; 1 Co by 0.11 Å inwards. That counts only the distance from the site, and the whole move is up to 0.75 Å. The Se ends 2.15 Å off the site, and as nearest neighbours has 6 Ga at 2.43 to 2.74 Å. By the cell's stress and the host's bulk modulus, each atom of Se would swell the crystal by 11.4 Å³, or 75% of a mean atom's volume. For the fixed cell's strain, 0.03 eV has been taken off its energy there. For a large misfit, larger cells changed the heats by up to 0.2 eV in our three tests, and may change them by more. This state has no moments, and no run started with one on the solute.", "On Ga2 the Se would change the volume by +3.7 Å³, ends 0.61 Å off the site, and has 3 Co at 2.46 to 2.56 Å and 1 Ga at 2.58 Å. On Ga1 it would change the volume by +3.5 Å³, ends 0.68 Å off the site, and has 2 Co at 2.35 to 2.42 Å and 4 Ga at 2.63 to 2.75 Å.", "No site between the atoms was calculated. Each cell was relaxed again after the Se had been pushed 0.3 Å off its place, so that no symmetry could hold it. That lowered the cell's energy by 0.09 eV for the lone Se on Ga1, and the results above are for that form. A lower form may still have been missed. Zero-point motion and the entropy of vibrations are left out."]}, "run_times": {"this_property": ["Choice of a supercell: 2 s on 16 vCPUs (AMD EPYC).", "r²SCAN single point, 11 runs: from 13 s (16 atoms, 768 k-points) to 10 min (64 atoms, 192 k-points, spin-polarised) on 16 vCPUs, summing to 37 min.", "r²SCAN relaxation in a fixed cell, 11 runs (64 atoms, 3×3×3 k-mesh): from 48 s (4 steps) to 4.2 min (spin-polarised, 5 steps) on 16 vCPUs (AMD EPYC), summing to 23 min.", "Together these used 16 vCPU-hours.", "Its runs, timed or not, include those on the perfect crystal, but not any shared ones behind its elements' energies and its competing phases."]}}